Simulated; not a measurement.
{"fragment": "CH3", "formula": "CH3", "covered_by": "Pt*, 28 in the cell, or 17.7 a nm²", "face": "PtSi(011)", "about": "Part of a network of reactions for the thermal atomic layer deposition of PtSi on itself. The slab was cut from the crystal at rev-vdW-DF2's lattice (a = 5.657, b = 3.626, c = 5.967 Å), and is 8.2 Å thick, with its lowest 50% of atoms held and Si outermost. In rev-vdW-DF2 it had the lowest surface energy of 37 endings of 9 low-index faces that aren't polar, each in its smallest cell, at chemical potentials midway between those of the film's equilibria with its two neighbouring solids. In rev-vdW-DF2's tests of this slab with Cl, CO and an adatom, a finer k-mesh than the energies' moved an energy of adsorption by up to 0.02 eV (1.4%), and more held layers by 0.11 eV (9.7%), where the percentages are of those energies' mean size.", "method": "Plane-wave PAW DFT in our DFT code. rev-vdW-DF2 made the structures and vibrations, from starts that learned potentials proposed, and r²SCAN+rVV10, optB88-vdW and RPBE are single points on those structures. optB88-vdW is close kin to rev-vdW-DF2, so their agreement shows little. RPBE has no dispersion, so it binds large fragments too weakly, to the slab and to each other. A star marks what is adsorbed. Energies are electronic, with no zero-point energy unless they say so. PET-MAD ran with D3 dispersion. The slab is Pt48Si48, with its lowest 48 atoms held, in a cell of 1.58 nm² by 27.5 Å, with a dipole correction. Its k-mesh is 2×2 shifted for structures and 2×2 shifted for energies, which are extrapolated from a Gaussian smearing of 0.2 eV. Each energy had a search for lower electronic states. rev-vdW-DF2's also tested for a magnet, and the other methods have spin only where it found one. In a bond or a structure the slab's atoms are marked (s) and the layer's (l), and z is from the slab's highest atom under the layer alone. Atoms count as bonded within 1.22 times the sum of their covalent radii plus 0.1 Å, and hollows of different stacking aren't told apart. Wavenumbers are with the slab held still, so by the reduced mass the stretch of a bond to one of its atoms is too low, by up to about half where that atom is much the lighter. The layer is held still too, so the stretch of a heavy atom's bond to one of its light atoms can be several times too low. The layer serves as the surface. Its atoms stay near their places in the lowest arrangement found in which all touch the slab, and none of the slab's moves by over about 1.8 Å. Each energy is taken against that layer alone. Whatever the equation names is added to the whole layer. Whether such a layer would form, or last at a process's temperature, isn't tested here.", "the_layer_alone_in_rev-vdW-DF2": {"copies_by_their_bonds": {"Pt to 1 Si": 14, "Pt to 1 Pt and 2 Si": 4, "Pt to 2 Pt and 1 Si": 4, "Pt to 1 Pt and 1 Si": 4, "Pt to 3 Pt and 2 Si": 2}, "contacts_of_bonding_length_between_copies": {"Pt–Pt": 84}, "it_rebuilds_the_face": "It moves atoms of the slab by up to about 1.1 Å."}, "known_errors": ["Against 9 binding energies of H, O and small molecules on Ru, Rh and Ir, derived from measurements, the mean absolute error was 0.33 eV (29% of the mean size) in rev-vdW-DF2, 0.49 (43%) in r²SCAN+rVV10, 0.33 (29%) in optB88-vdW and 0.29 (25%) in RPBE. In rev-vdW-DF2, all of them were too strong. RPBE's error is mostly that of NH₃ and two alkanes, which it binds too weakly or not at all. In rev-vdW-DF2, 7 differences between them of over 0.2 eV (0.61 on average) were 25% off, and 100% had the right sign. So rev-vdW-DF2 missed our pass mark (0.2 eV and 25%, with differences under 50% off and 85% right in sign). Trends between faces are barely tested. No measured case had a halogen, a precursor or a large ligand, or was on Mo or a compound.", "That check is of clean faces. Among spectators only two values were checked, water's binding among O on Ru and CO's barrier to burning among O on Rh (with 0.44 of a layer, against the measured 0.5), and the mean absolute error was 0.18 eV (20% of the mean size) in rev-vdW-DF2, 0.33 (37%) in r²SCAN+rVV10, 0.18 (21%) in optB88-vdW and 0.27 (30%) in RPBE. These are too few for a pass.", "A lower arrangement may exist. A fragment that is no step's reactant has seldom had such a start.", "Of 161 random states and tops on covered faces, a search twice as long from another seed found one lower by over 0.1 eV for 29 (18%), by 1.12 eV at most, and only a higher one for 25. It found one for 1 of the 2 that had none.", "In 14 random cases with no spin in the narrower cells, VASP's r²SCAN+rVV10 gave the saddles' heights over their two ends within 0.008 eV of this program's on average (1.0% of their mean size), and 0.04 eV at worst."], "search": "The learned potential PET-MAD relaxed 32 starts, and then 16 changes to the lowest. Another learned potential relaxed the lowest again, with more starts. DFT relaxed 4 of the proposed structures.", "reaction": "CH3(g) → CH3*", "its_energy_eV": {"covered": {"rev-vdW-DF2": -2.2, "r²SCAN+rVV10": -2.08, "optB88-vdW": -2.18, "RPBE": -1.72, "range": "0.48 eV, 23% of their mean size (0.12 eV without RPBE)", "signs": "agree"}, "clean": {"rev-vdW-DF2": -3.03, "r²SCAN+rVV10": -3.08, "optB88-vdW": -2.99, "RPBE": -2.65}}, "rise_from_the_clean_face_eV": {"rev-vdW-DF2": 0.83, "r²SCAN+rVV10": 1.0, "optB88-vdW": 0.82, "RPBE": 0.93, "range": "0.18 eV, 20% of their mean size (0.18 eV without RPBE)", "signs": "agree"}, "in_rev-vdW-DF2": {"bonded": "C to 1 Pt", "bonded_on_the_clean_face": "C to 1 Si", "bonds_to_the_slab_Å": {"C1–Pt(l)": [2.06]}, "own_bonds_Å": {"C1–H2": 1.1, "C1–H3": 1.1, "C1–H4": 1.1}, "bader_charge_e": -0.03, "bader_charges_e": {"C1": -0.12, "H2": 0.03, "H3": 0.02, "H4": 0.03}, "work_function_eV": {"the_layer_alone": 5.58, "with_it": 5.42}, "wavenumbers_cm-1": "75 94 122 505 708 748 1161 1360 1391 2920 3016 3034", "structure_Å": "C1 0.00 0.00 4.05; H2 -0.05 -1.10 4.11; H3 1.04 0.33 4.11; H4 -0.60 0.47 4.84; Pt(l) -0.94 0.65 2.34"}, "run_times": ["a search for a fragment's layers with the learned potential PET-MAD (128 atoms): 9,086 s on 16 vCPUs (AMD EPYC).", "anneals by molecular dynamics, and relaxations with a learned potential, and not DFT (124 atoms): 121 s on one shared H100.", "relaxations with a learned potential, and not DFT, 2 runs (124 to 128 atoms): 1 to 10 s each on one shared H100.", "rev-vdW-DF2 relaxation of a slab in our DFT code, 8 runs (124 to 128 atoms): 258 to 781 s each on 16 vCPUs (AMD EPYC, Intel Xeon).", "rev-vdW-DF2 single point on a slab in our DFT code, with a search for lower electronic states, 4 runs (124 to 128 atoms): 82 to 1,051 s each on 16 vCPUs (AMD EPYC, Intel Xeon).", "a search for a fragment's poses with the learned potential PET-MAD (128 atoms): 236 s on 16 vCPUs (Intel Xeon).", "r²SCAN+rVV10 single point on a slab in our DFT code, with a search for lower electronic states, 2 runs (124 to 128 atoms): 286 to 641 s each on 16 vCPUs (AMD EPYC, Intel Xeon).", "optB88-vdW single point on a slab in our DFT code, with a search for lower electronic states, 2 runs (124 to 128 atoms): 99 to 150 s each on 16 vCPUs (AMD EPYC, Intel Xeon).", "RPBE single point on a slab in our DFT code, with a search for lower electronic states, 2 runs (124 to 128 atoms): 66 to 76 s each on 16 vCPUs (AMD EPYC, Intel Xeon).", "rev-vdW-DF2 force constants of an adsorbate by finite differences in our DFT code (128 atoms): 802 s on 16 vCPUs (AMD EPYC)."]}